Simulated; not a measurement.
{"property": "capture of carriers at a defect's level", "host": "bixbyite Y₂O₃", "formula": "Y2O3", "space_group": "Ia-3", "defect": "Co on a site of Y", "symbol": "Co_Y", "level": "(+2/+1)", "lies_on": "site 2 of Y's 2 kinds (6 O at a mean 2.28 Å in the crystal)", "series": ["Capture at the levels of Co_Y in bixbyite Y₂O₃", "Capture at the (+2/+1) level of Co_Y in bixbyite Y₂O₃, alone and with a neighbouring defect", "Capture at the (+2/+1) level of defects on a site of Y in bixbyite Y₂O₃", "Capture at the (+2/+1) level of Co on a cation's site, in several hosts"], "method": "Every value is calculated by DFT, and not measured, in our plane-wave PAW DFT code. Each is under its method's name: the screened hybrid HSE06; DD-r²SCAN, which is r²SCAN with a share of 1/ε∞ = 0.267 of unscreened exact exchange; the middle-range hybrid HISS; or plain r²SCAN, whose gap is too narrow. The cell has 160 sites, on r²SCAN's lattice, with one mean-value k-point and smooth cutoffs centred on 510 eV (HSE06 and HISS) and 540 eV (DD-r²SCAN and r²SCAN). Each charge's start came from a search of many sites, shapes and spins in r²SCAN and HSE06. HSE06 relaxed those starts. To find two states that a downhill path joins, one charge's structure is then given the other charge and relaxed. Each method relaxed both states at those spins, and followed each along the line through the minima, with closed shells kept unpolarised. Lower electronic states were searched for at both minima's structures, and not at the other points. The points take a looser SCF tolerance than the default, which moved a test's energy by under 0.2 meV. Where the carrier leaves its orbital on the defect, the difference of the two curves is extended as a straight line. Levels have Kumagai and Oba's correction (Phys. Rev. B 89, 195205), and count from that method's own band edges. The ions beyond the cell are added, as a second vibration that a point charge displaces, to the relaxation energies, Huang–Rhys factors, light, barriers and cross-sections. Cross-sections follow Alkauskas, Yan and Van de Walle (Phys. Rev. B 90, 075202), on each method's anharmonic curves. All take HSE06's electron–phonon coupling with the bands within 26 meV of the edge, uncorrected for the cell's charge, and a point charge's Sommerfeld factor at HSE06's harmonic mean mass. That analysis is by our own code. There is no spin–orbit coupling, dispersion term, vibrational entropy or narrowing of the gap by vibrations.", "lab_check": {"result": "This kind missed most of the marks that were set before it was compared with measurements. Only its levels passed. The figures are HSE06's, mostly for Si, Ge and GaN, and no gate oxide or silicon nitride was checked.", "levels": "Passed in HSE06 and DD-r²SCAN, and missed in the other two. 55 of 57 were found, and missed by 0.13 eV on average (10% of the gap), and by up to 0.67. DD-r²SCAN's missed by 0.13, HISS's by 0.18 and r²SCAN's by 0.28. Differences within a host missed by 0.14 eV, which is 90% of their mean size, though those over 0.2 eV had the right sign in 93% of pairs. The only three in oxides (Ga₂O₃ and ZnO) were all about 0.4 eV too shallow (34 to 71% of their depth). HSE06's gaps of GaN and AlN are 8% too narrow, and the other hybrids' 5 to 16% too wide. Oxides' gaps may be further off.", "relaxation_energies": "Missed. 20 were too large by 0.17 eV on average (53% of the measured mean), as an offset and not a factor, and the other hybrids' were larger still. In GaN about 0.07 eV of that comes from how the measured ones are defined. Changes within a host were good to 28%, and those over 0.1 eV had the right sign in 96% of pairs. Ten phonon energies were 37% too low, largely as they leave out the ions beyond the cell.", "light": "Missed. All 16 energies were too low, by 0.45 eV on average (17%; DD-r²SCAN's missed by 12% and HISS's by 11%) and by up to 1.3 in ZnO, though changes over 0.2 eV within a host all had the right sign. Ten widths in GaN were within 11% on average, but their order was unreliable.", "cross_sections": "Missed badly. 30 of 44 got a value. The 16 that release under three times their relaxation energy were off by a median factor of 10, and by up to 10⁵. The other 14 were off by a median factor of about 6,000, and by up to 10¹⁰ or more, nearly all too low, as were all 7 at attractive centres.", "barriers": "Missed. The cross-sections' own had a value for only 11, which missed by 0.02 eV on average, or as much as their size. Of the 16 classical barriers on the curves, 8 were under 0.1 eV, and the rest were 0.12 to 2.3 eV. So a high barrier or a small cross-section here doesn't show that the real capture is slow."}, "known_error": "A random sample, of 69 levels of 25 defects, was repeated in HSE06 in a cell about twice as large, at one k-point. In gaps over 2 eV the levels moved by 0.3% of the gap on average, the relaxation energies by 1.5% of their mean and the barriers by 5% of theirs. In narrower gaps those were 1.3%, 7% and 27%, the last mostly in a few cases. Cross-sections typically moved under twofold, but at worst by over 10⁵ (in Ge). By the later, fuller set of those repeats, about one in nine distances between the minima, and one in seven Huang–Rhys factors, moved by 10% or more. Searching 26 crossings in all coordinates changed their barriers by about 20% of their mean, and lowered 5 by over 0.1 eV. In a small cell, VASP's HSE06 repeated 172 sums of the two relaxation energies to 0.3% of their mean in the wider gaps, and to 0.5% in the narrower. In one more it ended in another electronic state, and was 55% higher. A barrier that rests on an extended curve is rough. Searching 47 defects again, with three times the random moves, found a state that was over 0.1 eV lower at 5 of their 154 stable charges (3%), all in oxides.", "definitions": "Q is the mass-weighted distance along the straight line from the higher charge's minimum (x = 0) to the lower's (x = 1). A charge's relaxation energy is its energy at the other's structure above its own minimum. Its phonon energy is from the cell's curvature along Q about that minimum, and its Huang–Rhys factor counts the phonons in its relaxation. A barrier on the curves is the least classical energy at which the two states meet, with the carrier at its band's edge. Tunnelling or a crossing off the line can make a real activation energy far lower, and a repulsive centre's field adds to it. Marcus's is (released − λ)²/4λ, for the mean relaxation energy λ, where the two are within twofold. A capture is inverted if it releases more than the final charge's relaxation energy. Light's energies are vertical ones, between the level and that band's edge. They're given where they lie in the gap and both charges keep the carrier on the defect, and don't show that it glows. A width is at half height, for a Gaussian. It takes one vibration along the line for all those in the cell, and so is narrower than they would give wherever soft and stiff ones both take part. A cross-section is for direct capture by many phonons alone, into one final structure, and is the coefficient over √(3kT/m), with the density-of-states mass. It leaves out capture through excited or hydrogen-like states, other vibrations, Auger capture and light, so a real one can be far larger. The carrier is taken to be in its band, though many oxides trap holes by themselves. A host's atom between the sites, with an empty site beside it, has sometimes just swung aside by about 1 Å, with its bonds whole. A small v is a vacancy.", "notes_with_values_in_HSE06_unless_they_name_another_method": ["In this host HSE06 traps a hole with no defect, about 0.13 eV from its band's edge. So a defect binds one only by as much as its level is deeper than that.", "Some of these results are doubtful; see the notes after them."], "band_gap_eV": {"HSE06": 5.66, "DD-r²SCAN": 6.82, "HISS": 6.42, "r²SCAN": 4.67}, "level_above_valence_band_eV": {"HSE06": 0.65, "DD-r²SCAN": 1.4, "HISS": 1.18, "r²SCAN": -0.04}, "distance_between_the_minima_u½Å": {"HSE06": 2.61, "DD-r²SCAN": 2.71, "HISS": 2.76, "r²SCAN": 2.17}, "longest_move_of_an_atom_Å": {"HSE06": 0.15, "DD-r²SCAN": 0.16, "HISS": 0.16, "r²SCAN": 0.12}, "part_of_each_relaxation_energy_from_ions_beyond_the_cell_eV": 0.29, "states": [{"charge": 2, "net_spin_μB": 6, "structure_in_HSE06": "One Co lies on a 6-fold site of Y, with 4 O at 1.83 to 1.84 Å.", "relaxation_is_a_rough_one_from_an_extended_curve_in": "r²SCAN", "relaxation_energy_eV": {"HSE06": 0.97, "DD-r²SCAN": 1.22, "HISS": 1.29, "r²SCAN": 0.65}, "phonon_energy_meV": {"HSE06": 31, "DD-r²SCAN": 33, "HISS": 33, "r²SCAN": 27}, "Huang_Rhys_factor": {"HSE06": 25.0, "DD-r²SCAN": 32.0, "HISS": 34.0, "r²SCAN": 17.0}}, {"charge": 1, "net_spin_μB": 5, "structure_in_HSE06": "One Co lies on a 6-fold site of Y, with 4 O at 1.84 to 1.86 Å.", "relaxation_energy_eV": {"HSE06": 1.23, "DD-r²SCAN": 1.34, "HISS": 1.38, "r²SCAN": 0.94}, "phonon_energy_meV": {"HSE06": 35, "DD-r²SCAN": 36, "HISS": 36, "r²SCAN": 35}, "Huang_Rhys_factor": {"HSE06": 30.0, "DD-r²SCAN": 33.0, "HISS": 34.0, "r²SCAN": 22.0}}], "electron_capture": {"reaction": "Co_Y(+2) + e⁻ → Co_Y(+1)", "centre": "attractive", "energy_released_eV": {"HSE06": 5.01, "DD-r²SCAN": 5.42, "HISS": 5.25, "r²SCAN": 4.71}, "barrier_rests_on_an_extended_curve_in": "HSE06, DD-r²SCAN, HISS and r²SCAN", "barrier_on_the_curves_eV": {"HSE06": "over 2.5", "DD-r²SCAN": "over 2.5", "HISS": "over 2.5", "r²SCAN": "over 2.5"}, "Marcus's_barrier_eV": {"HSE06": "over 2.5", "DD-r²SCAN": "over 2.5", "HISS": "over 2.5", "r²SCAN": "over 2.5"}, "emitted_light_eV": {"HSE06": 3.79, "DD-r²SCAN": 4.08, "HISS": 3.86, "r²SCAN": 3.77}, "its_width_at_0_K_eV": {"HSE06": 0.54, "DD-r²SCAN": 0.56, "HISS": 0.57, "r²SCAN": 0.5}, "absorbed_light_that_frees_the_carrier_eV": {"DD-r²SCAN": 6.64}, "doubts_on_the_cross_section": "In HSE06 the capture releases over three times its relaxation energy, where one vibration gives far too little, and other routes usually take over. An attractive centre often captures much faster through its hydrogen-like states.", "direct_multiphonon_cross_section_at_300_K_cm²": {"HSE06": "under 1e-24", "DD-r²SCAN": "under 1e-24", "HISS": "under 1e-24", "r²SCAN": "under 1e-24"}, "in_HSE06": {"coupling_eV_per_u½Å": 0.002, "coupling_taken_at": "Co_Y(+2)", "Sommerfeld_factor_at_300_K": 18.0}}, "hole_capture": {"reaction": "Co_Y(+1) + h⁺ → Co_Y(+2)", "centre": "repulsive", "energy_released_eV": {"HSE06": 0.65, "DD-r²SCAN": 1.4, "HISS": 1.18, "r²SCAN": -0.04}, "barrier_rests_on_an_extended_curve_in": "HSE06, DD-r²SCAN and r²SCAN", "barrier_on_the_curves_eV": {"HSE06": 0.04, "DD-r²SCAN": 0.01, "HISS": 0.0}, "Marcus's_barrier_eV": {"HSE06": 0.05, "DD-r²SCAN": 0.0, "HISS": 0.0, "r²SCAN": 0.22}, "emitted_light_eV": {"DD-r²SCAN": 0.18}, "absorbed_light_that_frees_the_carrier_eV": {"HSE06": 1.87, "DD-r²SCAN": 2.73, "HISS": 2.56, "r²SCAN": 0.9}, "direct_multiphonon_cross_section_at_300_K_cm²": {"HSE06": 1.6e-19, "DD-r²SCAN": 7.2e-19, "HISS": 7.3e-19, "r²SCAN": 2.3e-22}, "its_range_among_the_hybrids_in_decades": 0.7, "in_HSE06": {"coupling_eV_per_u½Å": 0.0099, "coupling_taken_at": "Co_Y(+2)", "Sommerfeld_factor_at_300_K": 0.00023, "coefficient_at_300_K_cm³_per_s": 1.1e-12, "cross_section_cm²": {"150 K": 9.1e-21, "450 K": 6e-19}, "its_activation_energy_near_300_K_eV": 0.09}}, "agreement_between_methods": {"the_level_lies": {"in the gap's lower half": "HSE06, DD-r²SCAN and HISS", "outside the gap": "r²SCAN"}, "the_lower_barrier_on_the_curves_is": {"the hole's": "HSE06, DD-r²SCAN, HISS and r²SCAN"}, "the_electron's_capture_is": {"inverted": "HSE06, DD-r²SCAN, HISS and r²SCAN"}, "the_hole's_capture_is": {"not inverted": "HSE06, HISS and r²SCAN", "inverted": "DD-r²SCAN"}, "range_of_λ_among_the_hybrids_as_percent_of_its_mean": 19}, "atoms_in_HSE06": {"orbital_that_takes_the_carrier": "By Löwdin's projections at x = 0.5 and one k-point, which can make like atoms differ, it has 62% on O6 (mostly p), 10% on O2 (mostly p), 7% on O7 (mostly p) and 5% on O4 (mostly p), and 2% on the half of the atoms that is furthest from the defect.", "bonds_and_near_distances_that_change_most_Å_from_+2_to_+1": ["Y3–O6 2.354 → 2.182", "Y1–O6 2.317 → 2.175", "O2–O6 2.75 → 2.88", "Y4–O9 2.258 → 2.378", "O8–Y3 2.212 → 2.325", "O2–Y5 2.633 → 2.520", "Y2–O2 2.636 → 2.530"], "columns": "atom | place at x = 0, in Å from the defect's middle | move to x = 1, in Å | moments at x = 0 and 1, in μB | Bader charges likewise", "nearest_atoms": ["Co1 | 0.00 0.00 0.00 | 0.01 -0.02 -0.03 | 3.32 3.34 | 1.84 1.86", "O1 | 1.02 1.20 0.93 | 0.01 -0.02 0.00 | 0.35 0.35 | -1.27 -1.27", "O2 | 1.11 -0.86 -1.18 | 0.14 0.03 0.03 | 0.46 0.36 | -1.21 -1.28", "O3 | -1.05 1.14 -1.00 | 0.04 0.04 0.01 | 0.36 0.35 | -1.27 -1.27", "O4 | -1.27 -0.88 1.01 | 0.04 0.04 0.08 | 0.40 0.36 | -1.25 -1.28", "O5 | 1.44 -1.64 1.63 | 0.03 -0.03 0.03 | 0.03 0.02 | -1.45 -1.45", "O6 | -1.44 -1.71 -1.79 | -0.02 0.04 0.07 | 0.77 0.02 | -0.92 -1.45", "Y1 | -2.73 0.12 -2.38 | 0.07 -0.10 0.02 | 0.01 0.01 | 2.24 2.23", "Y2 | 2.64 -2.60 0.07 | -0.01 0.03 -0.02 | 0.01 0.01 | 2.24 2.24", "Y3 | -2.69 -2.61 -0.01 | 0.08 0.03 -0.09 | 0.02 0.01 | 2.25 2.24", "Y4 | 0.39 -2.63 -2.72 | -0.12 0.06 0.06 | 0.01 0.01 | 2.23 2.23", "Y5 | 2.66 0.13 -3.06 | -0.02 -0.01 0.04 | 0.01 0.01 | 2.23 2.23", "O7 | -1.25 -3.60 -3.81 | -0.01 -0.05 -0.06 | 0.06 0.00 | -1.45 -1.48", "O8 | -4.02 -3.60 1.45 | 0.00 0.01 -0.01 | 0.00 0.00 | -1.48 -1.49", "O9 | 1.62 -4.07 -3.96 | -0.02 0.01 0.01 | 0.00 0.00 | -1.48 -1.49"]}, "curves_in_HSE06": {"columns": "x | Q in u½Å | the cell's energy in eV above its own minimum, of Co_Y(+2) | of Co_Y(+1). Brackets mark a point that the curve leaves out, as one charge's electrons are changing their state there or before it, and a dash one that wasn't obtained.", "points": ["-1.79 | -4.68 | 2.600 | –", "-1.32 | -3.43 | 1.400 | –", "-0.86 | -2.25 | 0.601 | –", "-0.42 | -1.10 | 0.143 | (1.135)", "0.00 | 0.00 | 0.000 | 0.934", "0.25 | 0.65 | 0.050 | 0.535", "0.50 | 1.30 | 0.196 | 0.242", "0.75 | 1.96 | 0.426 | 0.062", "1.00 | 2.61 | (0.674) | 0.000", "1.38 | 3.59 | (0.931) | 0.149", "1.76 | 4.58 | – | 0.612", "2.13 | 5.55 | – | 1.414", "2.51 | 6.55 | – | 2.616"]}, "host_crystal": {"primitive_cell_Å": ["5.3045 5.3045 5.3045", "5.3045 -5.3045 -5.3045", "-5.3045 5.3045 -5.3045"], "supercell_matrix": [[-1, 1, 0], [0, -1, 1], [1, 2, 1]], "nearest_image_Å": 15, "means_over_directions_in_r²SCAN": {"optical_permittivity": 3.75, "static_permittivity": 12.8, "mean_longitudinal_optical_phonon_meV": 74}, "masses_of_one_band_and_valley_in_HSE06": {"electron": {"density_of_states": 0.52, "harmonic_mean": 0.52}, "hole": {"density_of_states": 2.9, "harmonic_mean": 2.5}}}, "notes_on_the_results": {"notes_with_values_in_HSE06_unless_they_name_another_method": ["The search for starts, in HSE06 or r²SCAN, met a state well under its own lowest Co_Y(+2), at this charge or another, in which the host had rearranged further or another defect had formed. That state wasn't taken as a start.", "In the search for starts Co_Y(+2) had another spin within 0.1 eV, so its spin is undecided.", "In r²SCAN the search's lowest Co_Y(+2) had a net spin of 2 μB, but that method's values here are at HSE06's spin.", "This Co_Y(+1) lies 0.03 eV above the lowest that was found at that charge, which lies on site 1 of Y's 2 kinds (6 O at a mean 2.28 Å in the crystal) and has a net spin of 1 μB against this one's 5. The level between the two charges' lowest states, which needs a change of site, is at 0.62 eV from the valence band's edge.", "The search for starts, in HSE06 or r²SCAN, met a state a little under its own lowest Co_Y(+1), at this charge or another, in which the host had rearranged further or another defect had formed. That state wasn't taken as a start.", "At the other charge's structure Co_Y(+1) has a lower electronic state than the one whose values are given: by 0.18 eV in HSE06 (net spin 5 μB), 0.49 eV in DD-r²SCAN (net spin 5 μB) and 0.73 eV in HISS (net spin 5 μB).", "One carrier changes the net spin by only 1 μB, so no single capture joins the two charges' lowest states.", "In HSE06 the carrier changes its orbital on the defect between the minima. The curves keep to one orbital, so barriers beyond that change are less sure.", "In r²SCAN the level lies outside the gap, so one of the two charges would give up its carrier to a band."]}, "run_times": ["HSE06 relaxation and search for lower electronic states in our DFT code, 3 runs (160 atoms): 43 to 71 s each on one H100.", "HSE06 in our DFT code: both charges' relaxations, the points of both curves, and the searches for lower electronic states (160 atoms): 351 s on one H100.", "HSE06 relaxation of the perfect supercell, and band edges in the primitive cell, in our DFT code (160 atoms): 20 s on one H200.", "HSE06 electron–phonon couplings with the band edges in our DFT code (160 atoms): 379 s on one H100.", "DD-r²SCAN in our DFT code: both charges' relaxations, the points of both curves, and the searches for lower electronic states (160 atoms): 524 s on one H100.", "DD-r²SCAN relaxation of the perfect supercell, and band edges in the primitive cell, in our DFT code (160 atoms): 20 s on one H200.", "HISS in our DFT code: both charges' relaxations, the points of both curves, and the searches for lower electronic states (160 atoms): 497 s on one H100.", "HISS relaxation of the perfect supercell, and band edges in the primitive cell, in our DFT code (160 atoms): 37 s on one H200.", "r²SCAN in our DFT code: both charges' relaxations, the points of both curves, and the searches for lower electronic states (160 atoms): 2,296 s on 32 vCPUs (AMD EPYC 9755).", "r²SCAN relaxation of the perfect supercell, and band edges in the primitive cell, in our DFT code (160 atoms): 18 s on 32 vCPUs (AMD EPYC)."]}